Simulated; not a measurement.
{"property": "migration barrier of a dopant or an impurity", "host": "Cu2O", "host_structure": "cuprite", "guest": "C", "defect": "interstitial C", "charge": 0, "unpaired_electrons": 0, "choice_of_charge": "A rough first look in r²SCAN tried the charges +4, +2, 0 and −2, and set aside +4, for which it had no lowest form that held its carriers. This one was taken as the lowest of the rest over part of the gap. It needn't be the stable one at a given Fermi level.", "definition": "The highest point of the lowest path that was found on which the guest can travel without end in at least one direction, counted from the defect's lowest form (a form is a relaxed local minimum), at a fixed charge and spin. As for diffusion in equilibrium, the path needn't pass through that form, though a guest that starts there has to get out of it first. The guest may take a host atom's site while that atom stays beside it (within 3.3 Å for the lowest form, unless the path has a lower one, and about 4.7 Å on the way, or 0.3 Å more in the larger cell). It leaves out the energy to form the defect, and any trapping at others.", "method": "Plane-wave PAW DFT in our DFT code, on the host's r²SCAN lattice, with the supercell fixed and all atoms free. Forms were relaxed from many starts and joined by climbing-image elastic bands, in r²SCAN at 420 eV, in 96 sites with one mean-value k-point. The search then went on from its low forms and hops in 192 sites with one mean-value k-point. In all it took 299 relaxations and 325 bands in r²SCAN. r²SCAN's barrier is from single points on the deciding structures, at 520 eV with 2×2×2 k-points. HSE06's adds to each of those the change from r²SCAN to HSE06 in the 96-site cell, where both relaxed the forms and the bands. HSE06 had no search of its own. The barrier has no spin polarisation. Single points at 420 eV, with the searches' k-points, then tested the lowest form and the highest saddle against r²SCAN's triplet and, if that lay under 2.5 eV above, against a start with opposite spins. Warnings about magnetism can come from those. There is no zero-point, thermal, spin–orbit or added dispersion term.", "known_errors": "Against measured barriers of interstitials, r²SCAN missed 13 in covalent semiconductors, mostly silicon, by 0.11 eV on average (at worst 0.75 too low); 5 of H, Li and He in TiO₂, SnO₂ and In₂O₃ by 0.42 eV on average (at worst 1.15 too low); and 10 loosely measured ones, most in nitrides, by 0.43 eV on average (at worst 1.15 too low). HSE06 did about as well. None was of a halogen or in HfO₂, ZrO₂ or Al₂O₃, and a measured barrier can include trapping or be along a harder direction. The search can miss a lower form or path. A second one, with other random starts and twice the effort, moved 3 of 97 barriers by over 0.1 eV. VASP, on the same structures, came within 0.02 eV of 18 r²SCAN barriers of closed-shell defects in hosts with a gap, on average, and 0.11 at worst.", "doubts": ["Some of these results are doubtful; see the notes after them."], "migration_barrier_eV": {"r2SCAN": 1.34, "HSE06": 2.17}, "r2SCAN_barrier_is_for_travel": "in all three dimensions", "directions": {"about": "These are r²SCAN's as relaxed, and those by extent count from form A. Directions and planes are in the conventional cell, and stand for their equivalents, which together may span more dimensions than one path does. All but the lowest had a lighter search, and so are upper bounds.", "r2SCAN_barriers_by_extent_of_travel_eV": {"in all three dimensions": 1.34}}, "path": {"about": "Structures and energies here are r²SCAN's as relaxed, before the final single points, and energies count from form A. A letter stands for all of a form's copies by symmetry, and a hop may be taken either way. Up to five of the lowest forms are listed, with those on the path. Other atoms than those named may lie well off their sites.", "forms": {"A": {"r2SCAN_energy_eV": 0.0, "is": "C 0.5 Å from a site of O, with a displaced O atom 1.3 Å from it, and a host atom on another element's site. Nearest to the guest are 2 O at 1.28 to 1.29 Å and 2 Cu at 1.94 Å."}, "B": {"r2SCAN_energy_eV": 0.09, "is": "C 0.8 Å from a site of O. Nearest to the guest are 2 O at 1.26 to 1.34 Å and 1 Cu at 1.83 Å."}, "C": {"r2SCAN_energy_eV": 0.19, "is": "C 0.7 Å from a site of O, with a displaced O atom 1.2 Å from it, and a host atom on another element's site. Nearest to the guest are 2 O at 1.25 to 1.32 Å and 2 Cu at 1.95 Å."}, "D": {"r2SCAN_energy_eV": 0.26, "is": "C 0.8 Å from a site of O, with a displaced O atom 1.3 Å from it, and a host atom on another element's site. Nearest to the guest are 2 O at 1.30 Å and 2 Cu at 1.94 to 2.02 Å."}, "E": {"r2SCAN_energy_eV": 0.28, "is": "C 0.6 Å from a site of O, with a displaced O atom 1.2 Å from it, and a host atom on another element's site. Nearest to the guest are 2 O at 1.25 to 1.32 Å and 2 Cu at 1.95 to 1.98 Å."}, "F": {"r2SCAN_energy_eV": 0.42, "is": "C between the sites, with a displaced O atom 1.2 Å from it, and a host atom on another element's site. Nearest to the guest are 2 O at 1.24 to 1.39 Å and 1 Cu at 1.87 Å."}, "G": {"r2SCAN_energy_eV": 0.42, "is": "C 0.6 Å from a site of O, with a displaced O atom 1.3 Å from it. Nearest to the guest are 1 O at 1.27 Å and 4 Cu at 1.91 to 1.97 Å."}, "H": {"r2SCAN_energy_eV": 0.59, "is": "C 0.7 Å from a site of O, with a displaced O atom 1.3 Å from it, and a host atom on another element's site. Nearest to the guest are 2 O at 1.26 to 1.34 Å and 1 Cu at 1.83 Å."}, "I": {"r2SCAN_energy_eV": 0.63, "is": "C 0.5 Å from a site of O, with a displaced O atom 1.3 Å from it, and a host atom on another element's site. Nearest to the guest are 2 O at 1.27 to 1.32 Å and 1 Cu at 1.83 Å."}, "J": {"r2SCAN_energy_eV": 0.8, "is": "C between the sites, with a displaced O atom 1.2 Å from it. Nearest to the guest are 1 O at 1.21 Å and 3 Cu at 1.99 to 2.06 Å."}, "K": {"r2SCAN_energy_eV": 1.19, "is": "C 0.6 Å from a site of O, with a displaced O atom 1.3 Å from it, and a host atom on another element's site. Nearest to the guest are 2 O at 1.28 to 1.30 Å and 2 Cu at 1.93 Å."}, "L": {"r2SCAN_energy_eV": 1.22, "is": "C 0.6 Å from a site of O, with a displaced O atom 1.3 Å from it, and a host atom on another element's site. Nearest to the guest are 2 O at 1.28 to 1.30 Å and 2 Cu at 1.94 to 1.95 Å."}}, "hops": [{"hop": 1, "between": ["B", "A"], "largest_moves": "O by 1.0 Å, O by 1.0 Å, Cu by 0.8 Å and C by 0.7 Å", "r2SCAN_energies_along_it_eV": [0.08, 0.14, 0.24, 0.19, 0.12, 0.06, 0.01, 0.0]}, {"hop": 2, "between": ["F", "B"], "largest_moves": "O by 2.3 Å and C by 1.2 Å", "r2SCAN_energies_along_it_eV": [0.42, 0.46, 0.6, 0.49, 0.51, 0.35, 0.29, 0.16, 0.09]}, {"hop": 3, "between": ["J", "F"], "largest_moves": "O by 2.1 Å and C by 2.1 Å", "r2SCAN_energies_along_it_eV": [0.8, 0.85, 1.07, 1.03, 0.94, 0.68, 0.69, 0.68, 0.51, 0.42]}, {"hop": 4, "between": ["J", "G"], "largest_moves": "C by 1.4 Å", "r2SCAN_energies_along_it_eV": [0.8, 0.87, 1.07, 0.64, 0.42]}, {"hop": 5, "between": ["A", "K"], "largest_moves": "O by 2.1 Å", "r2SCAN_energies_along_it_eV": [0.0, 0.09, 1.05, 1.24, 1.34, 1.26, 1.22, 1.19], "is_the_highest": true}, {"hop": 6, "between": ["L", "K"], "largest_moves": "Cu by 0.8 Å", "r2SCAN_energies_along_it_eV": [1.22, 1.24, 1.28, 1.23, 1.19]}, {"hop": 7, "between": ["C", "L"], "largest_moves": "O by 1.4 Å and Cu by 1.1 Å", "r2SCAN_energies_along_it_eV": [0.19, 0.28, 0.6, 1.0, 1.32, 1.25, 1.22]}, {"hop": 8, "between": ["E", "C"], "largest_moves": "O by 0.9 Å and Cu by 0.9 Å", "r2SCAN_energies_along_it_eV": [0.28, 0.31, 0.32, 0.26, 0.19]}, {"hop": 9, "between": ["H", "E"], "largest_moves": "O by 2.4 Å, Cu by 1.4 Å, O by 1.0 Å, Cu by 1.0 Å, Cu by 1.0 Å and C by 0.9 Å", "r2SCAN_energies_along_it_eV": [0.59, 0.6, 0.65, 0.65, 0.71, 0.77, 0.73, 0.55, 0.34, 0.28]}, {"hop": 10, "between": ["H", "I"], "largest_moves": "Cu by 0.8 Å", "r2SCAN_energies_along_it_eV": [0.59, 0.64, 0.66, 0.64, 0.63]}], "a_sequence_of_hops_that_repeats": [1, 2, 3, 4, 4, 3, 2, 1, 5, 6, 7, 8, 9, 10, 10, 9, 8, 7, 6, 5], "at_the_highest_saddle": "Nearest to the guest are 2 O at 1.28 to 1.29 Å and 2 Cu at 1.94 Å."}, "other_spins_with_energies_over_this_lowest_form": [{"unpaired_electrons": 2, "lowest_form_eV": {"r2SCAN_in_the_smaller_cell": 0.63}, "top_of_its_path_eV": {"r2SCAN_in_the_smaller_cell": 2.29}}], "r2SCAN_as_relaxed_by_sites_in_the_supercell_eV": {"96": 1.39, "192": 1.34, "96, for the larger cell's form and saddle": 1.32}, "structures": {"about": "The cells are the host's r²SCAN ones. The atoms are those within 4.5 Å of the guest, in Å from it, as r²SCAN relaxed them. The saddle needn't lie beside the lowest form.", "space_group": "Pn-3m (224)", "conventional_cell_ang": [[4.246, 0.0, 0.0], [0.0, 4.246, 0.0], [0.0, 0.0, 4.246]], "supercell_ang": [[8.491, 8.491, 8.491], [-8.491, 8.491, -8.491], [-8.491, 8.491, 8.491]], "lowest_form": ["C 0.00 0.00 0.00", "O -0.90 -0.15 0.90", "O 0.47 -1.11 -0.45", "Cu -0.42 1.43 -1.25", "Cu 1.24 1.43 0.43", "Cu -1.12 -2.07 1.13", "Cu 1.70 -1.54 -1.70", "Cu -0.72 1.19 2.87", "Cu -2.87 1.19 0.72", "O -1.74 2.29 1.74", "Cu -2.85 -1.26 -1.35", "Cu 1.36 -1.26 2.86", "Cu -0.67 3.33 0.66", "O -1.75 1.97 -2.45", "O 2.45 1.98 1.75", "O -3.78 -0.12 -0.25", "Cu 1.47 3.18 -1.46", "O -1.78 -2.33 -2.40", "O 0.25 -0.12 3.78", "O 2.41 -2.33 1.80", "Cu -0.80 -3.47 -1.34", "Cu 1.36 -3.47 0.80", "Cu 1.38 0.79 -3.48", "Cu 3.49 0.79 -1.38", "Cu -0.72 -1.34 -3.53", "Cu 3.54 -1.34 0.73", "O 2.40 1.87 -2.39", "O 0.44 4.33 -0.44", "Cu -2.84 3.04 -1.41", "Cu 1.41 3.04 2.84", "Cu -2.82 -1.86 2.82"], "highest_saddle": ["C 0.00 0.00 0.00", "O 0.49 1.07 0.50", "O -0.90 0.20 -0.90", "Cu 1.22 -1.44 -0.45", "Cu -0.44 -1.44 1.22", "Cu -1.07 2.15 -1.06", "Cu 1.71 1.60 1.72", "Cu -0.66 -1.14 -2.82", "Cu -2.83 -1.14 -0.66", "O -1.73 -2.25 -1.73", "Cu -2.73 1.35 1.42", "Cu 1.43 1.34 -2.73", "Cu -0.66 -3.32 -0.66", "O -1.71 -1.97 2.49", "O 2.50 -1.97 -1.71", "O -0.26 3.69 -0.26", "O -3.69 0.19 0.35", "O 0.35 0.19 -3.70", "O 2.39 2.45 -1.60", "Cu 1.48 -3.16 1.47", "O -1.60 2.45 2.39", "Cu 1.41 -0.77 3.51", "Cu 3.52 -0.77 1.41", "O 2.41 -1.84 2.40", "Cu -0.65 1.40 3.56", "Cu 3.56 1.40 -0.66", "Cu -0.24 3.73 1.66", "Cu 1.66 3.74 -0.24", "Cu -2.82 1.77 -2.82", "O 0.45 -4.32 0.45", "Cu -2.80 -3.04 1.46", "Cu 1.46 -3.04 -2.80"]}, "notes_on_the_results": {"doubts": ["In r²SCAN the search met a form with two or more host atoms on other elements' sites, 1.3 eV under the path's top. It doesn't follow such forms, and a path through them could be lower."]}, "warnings_in_any_run_including_those_set_aside": {"cutoff_below_recommended": "The cutoff of 420 eV is below the recommended 500 eV.", "lost_moment": "An atom or the cell lost its initial magnetic moment.", "neb_end_point": "The last end point has a residual force of 0.169 eV/Å, so the barrier from this end point is underestimated.", "barrier_in_doubt": "The path is highest at an end point, so it has no barrier, to the accuracy of force_tolerance.", "changed_spin": "The magnetic moment of an atom or the cell changed by 0.1 Bohr magnetons between two SCF runs.", "neb_electronic_states": "The barrier may be based on energies from two different electronic states.", "gap_may_close": "The band gap may be spurious or overestimated because this calculation uses exact exchange with too few k-points.", "no_starting_moments": "The calculation may have missed a lower-energy magnetic state."}, "run_times": ["a first look at one charge, with several r²SCAN relaxations side by side, in our DFT code (97 atoms): 850 s on 16 vCPUs (AMD EPYC).", "a stretch of the search, which is many r²SCAN relaxations and elastic bands, in our DFT code, 23 runs (97 to 193 atoms): 2,386 to 7,581 s each on 16 vCPUs (AMD EPYC).", "r²SCAN single point, in our DFT code, 6 runs (97 atoms): 20 to 50 s each on 16 vCPUs (AMD EPYC).", "r²SCAN single point, at the higher cutoff and on the finer mesh, in our DFT code, 5 runs (193 atoms): 333 to 355 s each on 16 vCPUs (AMD EPYC).", "relaxations in r²SCAN and then in HSE06, in our DFT code, 3 runs (97 atoms): 193 to 235 s each on 16 vCPUs (AMD EPYC).", "elastic bands in r²SCAN and then in HSE06, with their ends' relaxations, in our DFT code, 2 runs (97 atoms): 1,214 to 1,921 s each on 16 vCPUs (AMD EPYC).", "HSE06 single point, in our DFT code (97 atoms): 136 s on 16 vCPUs (AMD EPYC).", "r²SCAN single points that test a closed shell against spin-polarised states, in our DFT code (193 atoms): 818 s on 16 vCPUs (AMD EPYC).", "r²SCAN and HSE06 single points that test a closed shell against spin-polarised states, in our DFT code, 2 runs (97 atoms): 870 to 1,069 s each on 16 vCPUs (AMD EPYC)."]}